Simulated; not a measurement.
{"formula": "C13H16N2O4", "space_group": "P-1", "property": "band gap", "method": {"name": "HSE06, without phonons or spin–orbit coupling, but for the values that name the coupling", "program": "dft", "known_error": ""}, "notes": ["Coordinates of k are in the reciprocal axes of the conventional cell."], "structure": {"cell": {"a": 5.623, "b": 7.129, "c": 16.394, "alpha": 80.56, "beta": 91.27, "gamma": 74.48}, "sites": [["C", "2i", 0.0102, 0.3086, 0.4079], ["C", "2i", 0.027, 0.4213, 0.2653], ["C", "2i", 0.0425, 0.8908, 0.8909], ["C", "2i", 0.0932, 0.8895, 0.2686], ["C", "2i", 0.0909, 0.5385, 0.1125], ["C", "2i", 0.1421, 0.9799, 0.7487], ["C", "2i", 0.1677, 0.329, 0.9024], ["C", "2i", 0.1823, 0.1726, 0.4776], ["C", "2i", 0.1893, 0.9759, 0.1277], ["C", "2i", 0.1822, 0.4161, 0.1938], ["C", "2i", 0.207, 0.87, 0.828], ["C", "2i", 0.2617, 0.8656, 0.207], ["C", "2i", 0.3872, 0.6687, 0.3712], ["H", "2i", 0.055, 0.5396, 0.5805], ["H", "2i", 0.0982, 0.802, 0.9521], ["H", "2i", 0.0906, 0.168, 0.5356], ["H", "2i", 0.152, 0.7424, 0.6045], ["H", "2i", 0.2027, 0.2275, 0.8583], ["H", "2i", 0.1927, 0.249, 0.9659], ["H", "2i", 0.2719, 0.9623, 0.7009], ["H", "2i", 0.242, 0.0232, 0.4638], ["H", "2i", 0.3017, 0.415, 0.8927], ["H", "2i", 0.3187, 0.9561, 0.0796], ["H", "2i", 0.3464, 0.2236, 0.4859], ["H", "2i", 0.3879, 0.6121, 0.4372], ["H", "2i", 0.4442, 0.7628, 0.2201], ["H", "2i", 0.4362, 0.5461, 0.3372], ["H", "2i", 0.4936, 0.6528, 0.9057], ["H", "2i", 0.5214, 0.7549, 0.3608], ["O", "2i", 0.1417, 0.7903, 0.3477], ["O", "2i", 0.1504, 0.31, 0.3355], ["O", "2i", 0.1893, 0.4852, 0.7373], ["O", "2i", 0.233, 0.5327, 0.0555], ["N", "2i", 0.4054, 0.292, 0.2098], ["N", "2i", 0.4399, 0.7346, 0.8472]], "relaxed_in": "r²SCAN+rVV10", "starting_structure": "a measured one from the Crystallography Open Database"}, "values": {"band_gap_eV": 2.68, "gap_type": "direct", "valence_top_at": "zone-boundary point k = (0, 0.5, 0.5)", "conduction_bottom_at": "zone-boundary point k = (0, 0.5, 0.5)", "least_direct_gap_eV": 2.68, "band_gap_with_spin_orbit_eV": 2.68}, "ground_state": {"method": "r²SCAN+rVV10", "program": "dft", "energy_above_hull_meV_per_atom": 232, "band_gap_eV": 1.98, "magnetic_order": "none"}, "notes_on_the_results": {"notes": ["The conduction bands are as low at a point near k = (−0.08, 0.38, 0.51), to within 0.01 eV.", "Spin–orbit coupling doesn't change the gap in r²SCAN on this structure, and so is taken not to change HSE06's.", "The remaining notes are on the crystal's structure and ground state.", "Its volume ends 9% smaller than in the measured structure from which it began. The calculation leaves out thermal and zero-point expansion."]}, "run_times": {"this_property": ["HSE06 single point with band energies (70 atoms, 18 k-points, bands at 7 k-points): 38 s on 32 vCPUs (Intel Xeon).", "r²SCAN single point, 2 runs (70 atoms): 12 s (18 k-points) and 24 s (64 k-points) on 16 vCPUs (Intel Xeon).", "r²SCAN single point with band energies, 2 runs (70 atoms, 18 k-points): 12 s (bands at 37 k-points) and 16 s (bands at 66 k-points) on 16 vCPUs (Intel Xeon).", "r²SCAN+SOC single point with band energies (70 atoms, 18 k-points, with a search for the band edges over many further k-points): 40 s on 16 vCPUs (Intel Xeon).", "Together these used 48 vCPU-minutes.", "Of these, the runs added for a study of the band edges with spin–orbit coupling (methods run: r²SCAN, r²SCAN+SOC) used 28 vCPU-minutes.", "A calculation may also rest on runs that weren't added for it."]}}